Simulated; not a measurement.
{"formula": "Ta2RuRh", "space_group": "C2/m", "property": "electric field gradients and quadrupole couplings", "method": {"name": "r²SCAN", "program": "dft", "known_error": "In our tests on 74 crystals, 83 quadrupole couplings of various elements lay typically 10% from the measured ones, and within 25% four times in five, though small ones can be far off."}, "notes": ["The gradients are for atoms at rest. Vzz is the tensor's principal value of largest size. A coupling is the size of eQVzz/h, for the isotope's tabulated quadrupole moment Q (Stone, IAEA, INDC(NDS)-0833, 2021). A site's number counts its element's sites in the structure's order.", "Spin–orbit coupling is left out, which can move the gradients at and beside Ta. In our tests it moved some heavy elements' by next to nothing, and Bi's in Bi₂Se₃ by over half."], "caution": "Some of these results are doubtful; see the notes after them.", "values": {"sites": {"Ta1": {"Vzz_1e21_V_per_m2": 4.7, "asymmetry": 0.41, "isotope": "181Ta", "quadrupole_coupling_size_MHz": 361, "highest_NQR_line_MHz": 76.0}, "Ta2": {"Vzz_1e21_V_per_m2": -11.0, "asymmetry": 0.05, "isotope": "181Ta", "quadrupole_coupling_size_MHz": 841, "highest_NQR_line_MHz": 180}, "Ru": {"Vzz_1e21_V_per_m2": -3.12, "asymmetry": 0.87, "Vzz_axis": "along b", "isotope": "101Ru", "quadrupole_coupling_size_MHz": 34.7, "highest_NQR_line_MHz": 9.38}, "Rh": {"Vzz_1e21_V_per_m2": -5.67, "asymmetry": 0.05}}}, "structure": {"cell": {"a": 17.951, "b": 2.995, "c": 4.721, "beta": 93.8}, "sites": [["Ta", "4i", 0.0654, 0, 0.2675], ["Ta", "4i", 0.186, 0, 0.8702], ["Ru", "4i", 0.4421, 0, 0.239], ["Rh", "4i", 0.3139, 0, 0.6089]], "relaxed_in": "r²SCAN", "starting_structure": "a calculated one from the Alexandria database"}, "ground_state": {"method": "r²SCAN", "program": "dft", "energy_above_hull_meV_per_atom": 78, "magnetic_order": "none"}, "notes_on_the_results": {"notes": ["By Löwdin's projections, Ru's d orbitals hold 7.33 electrons, and dxy + dx²−y² − (dxz + dyz)/2 − dz² is −0.01, with z along the axis of Vzz. These counts move charge from anions to cations, so they compare only between sites with like neighbours, and to about 0.03 electron. A positive imbalance makes Vzz more positive, but uneven p orbitals, which aren't counted, often outweigh it.", "At Ta1, Ta2 and Rh, a coarser mesh of k-points may change the gradient by up to a quarter, or by 0.04 × 10²¹ V/m² where it is small.", "Where the asymmetry is near 1, Vzz's sign and axis say little."]}, "run_times": {"this_property": ["r²SCAN single point with electric field gradients, 2 runs (8 atoms): 28 s (1,728 k-points) and 50 s (3,240 k-points) on 16 vCPUs (Intel Xeon).", "r²SCAN single point (8 atoms, 972 k-points): 33 s on 16 vCPUs (Intel Xeon).", "Together these used 30 vCPU-minutes."]}}